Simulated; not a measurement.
{"formula": "K2CdSb2", "space_group": "C2/m", "property": "relaxed structure and formation energy", "method": {"name": "r²SCAN+rVV10", "program": "dft"}, "notes": ["A learned potential took the relaxation's first steps, and DFT finished it. No distortion of lower symmetry was looked for, except any that an order of spins or orbitals brings, so the crystal may be unstable against one.", "The values with spin–orbit coupling rest on a further run, with no atom moved. All the others leave it out.", "The hull is built from a list of measured and predicted phases of these elements, in the same method. Most of those were relaxed by a learned potential and then loosely by DFT, which in a few left the potential's cell as it was.", "A label such as K1 counts that element's sites, in the structure's order.", "The formation energy is relative to bcc K, hcp Cd and rhombohedral Sb.", "Our list of phases has no other structure of this formula, so none was compared."], "caution": "Some of these results are doubtful; see the notes after them.", "structure": {"cell": {"a": 12.094, "b": 5.228, "c": 12.021, "beta": 120.07}, "sites": [["K", "4i", 0.0113, 0, 0.1869], ["K", "4i", 0.1835, 0, 0.602], ["Cd", "4i", 0.2878, 0, 0.1475], ["Sb", "4i", 0.3614, 0, 0.9473], ["Sb", "4i", 0.484, 0, 0.6111]], "relaxed_in": "r²SCAN+rVV10", "before_relaxation": {"source": "a calculated one from the Alexandria database", "space_group": "C2/m", "cell": {"a": 12.335, "b": 5.314, "c": 12.231, "beta": 120.12}, "sites": [["K", "4i", 0.0098, 0, 0.1871], ["K", "4i", 0.1844, 0, 0.6028], ["Cd", "4i", 0.2866, 0, 0.1478], ["Sb", "4i", 0.3618, 0, 0.9496], ["Sb", "4i", 0.4852, 0, 0.6108]]}}, "values": {"formation_energy_eV_per_atom": -0.494, "energy_above_hull_meV_per_atom": 45, "cohesive_energy_eV_per_atom": 2.25, "band_gap_eV": 0.0, "states_at_fermi_level_per_eV_per_atom": 0.05, "unenhanced_sommerfeld_coefficient_mJ_per_K2_per_mol_of_atoms": 0.13, "density_g_per_cm3": 4.38, "volume_Å3_per_atom": 32.89, "magnetic_order": "none", "formation_energy_with_spin_orbit_eV_per_atom": -0.496, "band_gap_with_spin_orbit_eV": 0.0, "states_at_fermi_level_with_spin_orbit_per_eV_per_atom": 0.04, "dimensions_of_bonding": 3, "is_polar": false, "nearest_neighbours_Å": {"Cd–Sb": 2.83, "Sb–Sb": 2.88, "K–Sb": 3.51}, "neighbours": {"K1": "7 Sb at 3.55 to 3.95 Å, 4 Cd (1 at 3.60, 2 at 3.62 and 1 at 3.83 Å) and 5 K at 4.18 to 4.36 Å", "K2": "6 Sb at 3.51 to 3.60 Å, 7 K at 3.85 to 4.40 Å and 2 Cd at 3.87 Å", "Cd": "4 Sb (1 at 2.83, 1 at 2.96 and 2 at 3.05 Å) and 6 K at 3.60 to 3.87 Å", "Sb1": "1 Sb at 2.93 Å, 3 Cd (1 at 2.96 and 2 at 3.05 Å) and 6 K at 3.59 to 3.95 Å", "Sb2": "1 Cd at 2.83 Å, 1 Sb at 2.88 Å (Cd–Sb–Sb 116°) and 7 K at 3.51 to 3.60 Å"}, "lowest_mixture_of_other_formulas": [{"formula": "KCdSb", "space_group": "Pnma", "share_of_atoms": 0.6, "formation_energy_eV_per_atom": -0.52, "structure_is_by_analogy": true}, {"formula": "KSb", "space_group": "P2_1/c", "share_of_atoms": 0.4, "formation_energy_eV_per_atom": -0.567}], "energy_above_that_mixture_meV_per_atom": 45}, "notes_on_the_results": {"notes": ["The states at the Fermi level are averaged over about 0.1 eV. Its bands overlap so little that this average may be what gives it most of them, so they and the Sommerfeld coefficient are only rough.", "The relaxed crystal is itself among the listed phases, one from Alexandria.", "No moments survive from a start with parallel spins.", "It has no gap, as the valence and conduction bands overlap, by at least 0.08 eV.", "With spin–orbit coupling any gap is at most 0.03 eV.", "Its bands, in r²SCAN+rVV10, touch or overlap only slightly, and that functional can close a real gap."], "on_the_method": {"known_error": "On compounds with a large volume per atom in our tests, it missed measured formation enthalpies by 0.06 eV per atom and volumes by 1.7% on average. Its competing phases and elements may have used any of our builds. Put on one zero, their energies agreed within 0.13 meV per atom in nine of ten, but about one magnetic run in fifty ended in another state."}}, "run_times": {"relaxation_and_ground_state": ["The learned potential PET-MAD, first guess at the structure, which DFT may not use (10 atoms): 16 s on 4 vCPUs (AMD EPYC).", "r²SCAN+rVV10 single point (10 atoms, 30 k-points, spin-polarised): 27 s on 4 vCPUs (Intel Xeon).", "r²SCAN+rVV10 single point, 3 runs (10 atoms): from 8 s (120 k-points, spin-polarised, light settings) to 20 s (300 k-points) on 16 vCPUs, summing to 37 s.", "r²SCAN+rVV10 relaxation (10 atoms, 144 k-points, 5 steps): 41 s on 16 vCPUs (Intel Xeon).", "r²SCAN+rVV10 single point with band energies, 3 runs (10 atoms, 160 k-points): from 7 s (bands at 30 k-points) to 19 s (bands at 49 k-points) on 16 vCPUs, summing to 36 s.", "r²SCAN+rVV10 single point with density of states (10 atoms, 81 k-points, 648-point k-mesh for the density of states): 18 s on 16 vCPUs (AMD EPYC).", "r²SCAN+rVV10+SOC single point with density of states (10 atoms, 81 k-points, 648-point k-mesh for the density of states): 7.1 min on 16 vCPUs (Intel Xeon).", "r²SCAN+rVV10+SOC single point with band energies, 2 runs (10 atoms, 81 k-points): 16 s (bands at 12 k-points) and 49 s (with a search for the band edges over many further k-points) on 16 vCPUs (AMD EPYC).", "Together these used 2.8 vCPU-hours."]}}